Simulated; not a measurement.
{"property": "binding energies and charge levels of a defect pair", "host": "SiGe, ordered as zinc blende (the real alloy is random)", "formula": "SiGe", "space_group": "F-43m", "defect": "P on a site of Si next to Sn on a site of Ge", "symbol": "P_Si–Sn_Ge", "method": "The defects' values and the gaps are calculated by DFT, and not measured. The main ones are the hybrid HSE06's, with r²SCAN's beside them where those were obtained. The program is the DFT code, a plane-wave PAW code, at 420 eV, with one mean-value k-point in each supercell. In every functional the cell is held at r²SCAN's lattice, and the host's sites and the distances between them are r²SCAN's. At each charge r²SCAN relaxed many starts in the small cell (sites, bonds made or broken, spins and random moves), and the best of those in the main cell. HSE06 then relaxed the best few at the charges that might be stable, with further starts where a carrier might settle on one atom. In the main cell the lowest states' energies add r²SCAN's change from that k-point to a 2×2×2 mesh. Charged cells have Kumagai and Oba's correction (Phys. Rev. B 89, 195205), by our own code, with the static permittivity. Band edges are the perfect crystal's in the same functional, a hybrid's from a coarse mesh plus r²SCAN's change to a fine one, and they aren't shifted to the measured gap. As a check of the size, r²SCAN's lowest structures were relaxed again in the large cell. There is no spin–orbit coupling, dispersion term or vibrational energy. Each run's spin is collinear and fixed. Open shells with no net spin were tried only on dangling bonds in a covalent crystal, or where some moments had turned over by themselves. Holes on separate anions were mostly tried only with parallel spins, so their net spin is undecided.", "known_error": "Against 60 measured levels of pairs, most of them in Si and none a deep one in an oxide, this method's HSE06 missed by 0.09 eV on average and by at most 0.42, so close levels or spins may be in the wrong order, and 14 of the 60 came out metastable or at or beyond a band's edge. Against 18 measured binding energies HSE06 missed by 0.21 eV on average and by at most 0.74, nearly always binding too strongly. Other functionals' values weren't checked against measurements. Levels in wide-gap oxides and nitrides are probably less sure, since they move with the share of exact exchange. The large cell moved about 95% of r²SCAN's levels and bindings by 0.09 eV or less, though it tends to move a layered host's further. Searching 61 defects again, with three times the random moves, found a lower state in HSE06 for 5 of them, by 0.2 to 0.5 eV, and at 7 of 183 stable charges.", "definitions": "The two parts are nearest neighbours of their kinds of site, and an interstitial lies beside its partner or on an atom beside it. A binding energy is the separate parts' energy less the pair's, so it's positive where they attract. At a fixed charge the parts share it in the cheapest way that their counted states allow, which may leave a hole (h⁺) or an electron (e⁻) to the crystal. At a given Fermi level each has its own stable charge, and electrons come and go at that level. A neutral defect is the lowest of its neutral state and its charged ones with their carriers given to the crystal, at the band's edge or self-trapped. Each charge has the lowest sites, shape and spin that were found for it, so a level may join states on unlike sites. Levels are thermodynamic. Stable charges, structures and unlabelled values are HSE06's. A level at or just beyond an edge is of a localised state, and may lie inside the real gap, above all where HSE06's is too narrow. Another functional's values are for the same charges, from its own valence band, and may lie outside its own gap. They're left out where no such state was obtained in it, or its lowest isn't counted. A state isn't counted if a carrier has over 30% of its weight spread on the far half of the atoms, so shallow, hydrogen-like levels are missing, and such a donor or acceptor shows as charged across the gap. Nor is one in which the host breaks down at an extreme charge, by joining its anions with more holes than the parts bring or by further atoms leaving their sites, though most that have a milder charge's shape do count, as do most pairs with v_O at +2. Such states weren't searched in full. A state's energy is its cell's less the perfect cell's, with its electrons exchanged at the valence band's top and no reservoir for its atoms. Its nearest atoms are in Å from its middle. An atom's moment is the spin in its share of the cell, which can be a neighbour's dangling bond's. A small v is a vacancy.", "notes_with_values_in_HSE06_unless_they_name_another_method": ["Some of these results are doubtful; see the notes after them."], "band_gap_eV": {"HSE06": 1.1, "r2SCAN": 0.77}, "binding_energies": {"at_fixed_charge": [{"reaction": "P_Si(+1) + Sn_Ge(0) → P_Si–Sn_Ge(+1)", "binding_eV": {"HSE06": 0.18, "r2SCAN": 0.19, "r2SCAN_in_the_large_cell": 0.19}}], "by_fermi_level_in_HSE06": [{"fermi_level": "the valence band's top", "reaction": "P_Si(+1) + Sn_Ge(0) → P_Si–Sn_Ge(+1)", "binding_eV": {"HSE06": 0.18}}, {"fermi_level": "mid-gap", "reaction": "P_Si(+1) + Sn_Ge(0) → P_Si–Sn_Ge(+1)", "binding_eV": {"HSE06": 0.18}}, {"fermi_level": "the conduction band's bottom", "reaction": "P_Si(+1) + Sn_Ge(0) → P_Si–Sn_Ge(+1)", "binding_eV": {"HSE06": 0.18}}], "between_neutral_defects_in_HSE06": {"binding_eV": {"HSE06": 0.18}, "with_their_carriers_in_the_crystal": ["P_Si–Sn_Ge(+1)", "P_Si(+1)"]}, "further_apart_in_r2SCAN": {"charge": 1, "about": "Some pairings beyond nearest neighbours, on the nearest pair's kinds of site, each relaxed once at its spin, with no search. A negative energy means that it's bound more strongly.", "pairings": [{"sites_apart_Å": 4.6, "energy_above_the_nearest_pair_eV": {"r2SCAN": 0.21}}]}}, "stable_charges_in_HSE06": [1], "charge_transition_levels": [], "parts_alone": {"P_Si": {"stable_charges_in_HSE06": [1], "charge_transition_levels": []}, "Sn_Ge": {"stable_charges_in_HSE06": [0], "charge_transition_levels": []}}, "states": [{"method": "HSE06, with r²SCAN's change to the finer mesh in its energy", "charge": 1, "stable_for_fermi_levels_eV": [0.0, 1.1], "net_spin_μB": 0, "structure": "One Sn lies on a 4-fold site of Ge, with 3 Si at 2.54 Å and 1 P at 2.55 Å. One P lies on a 4-fold site of Si, with 3 Ge at 2.39 to 2.40 Å and 1 Sn at 2.55 Å. Those two atoms are 2.55 Å apart.", "energy_eV": {"HSE06": -1852.275}, "of_which_Kumagai_Oba_correction_eV": 0.12, "nearest_atoms": ["Sn -0.74 -0.73 -0.74", "P 0.74 0.73 0.74", "Ge -0.72 2.08 2.08", "Ge 2.08 2.08 -0.72", "Ge 2.08 -0.73 2.08", "Si 0.76 -2.19 -2.19", "Si -2.19 -2.19 0.76", "Si -2.19 0.77 -2.19"]}], "search": {"charges_tried": [-1, 0, 1, 2, 3], "r2SCAN_relaxations_in_the_small_cell": 161, "r2SCAN_relaxations_in_the_main_cell": 10, "HSE06_relaxations": 2}, "host_crystal": {"lattice": "relaxed in r²SCAN", "primitive_cell_Å": ["2.7725 -2.7725 0.0000", "-2.7725 0.0000 -2.7724", "2.7725 2.7725 0.0000"], "atoms_Å": ["Ge 2.7725 2.7725 0.0000", "Si 1.3863 -1.3863 -1.3862"], "static_permittivity_in_r2SCAN_xx_yy_zz": [13.0, 13.0, 13.0], "supercells": {"small": {"atoms": 64, "nearest_image_Å": 11.1}, "main": {"atoms": 216, "nearest_image_Å": 16.6, "matrix": [[3, 6, 3], [3, 0, 3], [3, 0, -3]], "k_point": [0.23, -0.23, -0.25]}, "large": {"atoms": 512, "nearest_image_Å": 22.2}}}, "notes_on_the_results": {"notes_with_values_in_HSE06_unless_they_name_another_method": ["P_Si–Sn_Ge(+1) is metastable: in r²SCAN the same atoms are 0.29 eV lower as another defect, which isn't counted and wasn't itself searched. There: One P lies on a 4-fold site of Ge, with 3 Si at 2.33 Å and 1 Sn at 2.58 Å. One Sn lies on a 4-fold site of Si, with 1 P at 2.58 Å and 3 Ge at 2.58 Å. Those two atoms are 2.58 Å apart.", "P_Si(+1) is metastable: in r²SCAN the same atoms are 0.15 eV lower as another defect, which isn't counted and wasn't itself searched. There: One P lies on a 4-fold site of Ge, with 3 Si at 2.35 Å and 1 Ge at 2.43 Å. One Ge lies on a 4-fold site of Si, with 1 P at 2.43 Å and 3 Ge at 2.45 to 2.46 Å. Those two atoms are 2.43 Å apart.", "Sn_Ge(0) is metastable: in r²SCAN the same atoms are 0.19 eV lower as another defect, which isn't counted and wasn't itself searched. There: One Si lies on a 4-fold site of Ge, with 3 Si at 2.35 Å and 1 Sn at 2.54 Å. One Sn lies on a 4-fold site of Si, with 1 Si at 2.54 Å and 3 Ge at 2.58 Å. Those two atoms are 2.54 Å apart."]}, "run_times": ["search of many r²SCAN relaxations, four at a time, in the small cell, 8 runs (64 atoms): 393 to 1,216 s each on 16 vCPUs (AMD EPYC).", "r²SCAN relaxation, in the main cell, 12 runs: 5 to 12 s each on one H100.", "HSE06 band edges, in the primitive cell (2 atoms): 12 s on 32 vCPUs (AMD EPYC).", "r²SCAN band edges, in the primitive cell, 2 runs (2 atoms): 7 to 19 s each on 32 vCPUs (AMD EPYC).", "HSE06 relaxation, in the main cell, 3 runs: 10 to 27 s each on one H100.", "r²SCAN single point, in the main cell on 2×2×2 k-points, 7 runs: 7 to 14 s each on one H100.", "r²SCAN single point, in the main cell, 2 runs: 4 to 6 s each on one H100.", "r²SCAN relaxation, in the large cell, 3 runs: 13 to 26 s each on one H100."]}